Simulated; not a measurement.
{"formula": "NbAtCl3", "space_group": "Immm", "property": "spin–orbit splittings at the band edges", "method": {"name": "r²SCAN with spin–orbit coupling", "program": "dft", "known_error": "In our tests on 11 semiconductors with no atom heavier than tellurium, r²SCAN's split-off energies were typically 5% under the measured ones (in Carrier and Wei, arXiv:cond-mat/0403409), while its gaps are usually too narrow, and its spin splittings have had only one test against measurement (Sakano et al., arXiv:1205.3005)."}, "notes": ["The bands, and so the gap, were made self-consistent with spin–orbit coupling, with no atom moved.", "The crystal has an inversion, which with time reversal keeps every level twofold, so no band's spins are split.", "Coordinates of k are in the reciprocal axes of the conventional cell.", "The remaining notes are on the crystal's structure and ground state.", "Nearly all the compounds of At from which the hull is built are copies of like elements' compounds, so a missing competing phase is likelier than usual.", "Spin–orbit coupling, left out unless a result names it, is strong in At. In our r²SCAN tests it raised four astatides' formation energies by 0.2 eV per At atom, lowered KAtF₄'s by as much, and narrowed the astatides' gaps by up to 0.9 eV.", "The gap of a halide in r²SCAN+rVV10 is typically 25 to 35% too narrow, by our tests."], "values": {"r²SCAN_gap_without_the_coupling_eV": 1.2, "r²SCAN_gap_with_the_coupling_eV": 1.17, "valence_top_at": "near k = (0, 0.46, 0)", "conduction_bottom_at": "near k = (0, 0.13, 0)", "valence_spin_splitting_meV": 0, "valence_spin_splitting_coefficient_α_eV_Å": 0, "conduction_spin_splitting_meV": 0, "conduction_spin_splitting_coefficient_α_eV_Å": 0}, "structure": {"cell": {"a": 7.106, "b": 8.103, "c": 10.105}, "sites": [["Nb", "4e", 0.2242, 0, 0], ["At", "4i", 0, 0, 0.2324], ["Cl", "4j", 0.5, 0, 0.1623], ["Cl", "8n", 0.2418, 0.2864, 0]], "relaxed_in": "r²SCAN+rVV10", "starting_structure": "a guess, made by putting other elements into another crystal's structure, with its cell estimated from like compounds, by learned potentials and a fit to DFT's volumes"}, "ground_state": {"method": "r²SCAN+rVV10", "program": "dft", "energy_above_hull_meV_per_atom": 26, "magnetic_order": "none"}, "notes_on_the_results": {"notes": ["Without the coupling, neither edge is a threefold level that lies clear of the other bands, so no split-off energy is given.", "The remaining notes are on the crystal's structure and ground state.", "The crystal's relaxation began in space group C2/m with 10 atoms in the primitive cell, and ended within 0.03 Å of the higher symmetry of space group Immm."]}, "run_times": {"this_property": ["r²SCAN single point, 2 runs (10 atoms): 9 s (45 k-points) and 25 s (144 k-points) on 4 vCPUs (Intel Xeon).", "r²SCAN single point with band energies (10 atoms, 45 k-points, bands at 76 k-points): 16 s on 16 vCPUs (Intel Xeon).", "r²SCAN single point with band energies (10 atoms, 45 k-points, bands at 18 k-points): 15 s on 4 vCPUs (Intel Xeon).", "r²SCAN+SOC single point with band energies (10 atoms, 45 k-points, with a search for the band edges over many further k-points): 7.8 min on 16 vCPUs (Intel Xeon).", "Together these used 2.2 vCPU-hours."]}}